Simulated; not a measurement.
{"defect": "a vacancy of O", "passivant": "F", "place": "3.4 Å into the amorphous InGaZnO₄ from interface 2, amorphous InGaZnO₄ over amorphous SiO₂", "stack": "amorphous SiO₂ on amorphous InGaZnO₄ (model 2)", "series": ["the passivants of one O vacancy (at O70, a vacancy of O) in a stack of amorphous SiO₂ on amorphous InGaZnO₄ (model 2), by the passivant", "F at the O vacancy of amorphous InGaZnO₄ in a stack of amorphous SiO₂ on amorphous InGaZnO₄ (model 2), by its depth at interface 2, amorphous InGaZnO₄ over amorphous SiO₂"], "model": "The clean cell has 245 atoms and is 11.0 × 11.0 Å in the plane. It repeats 14 Å of amorphous InGaZnO₄ and 13 Å of amorphous SiO₂, with no vacuum. The periodic stack has 14 Å of amorphous InGaZnO₄ and 13 Å of amorphous SiO₂, with two abrupt interfaces and no hydrogen. Both glasses were melted and quenched together, with walls to keep their cations from mixing, on the learned potential NEP89, and then annealed on the learned potential PET-MAD, while a restraint kept the layers from polarising along the normal. This one was chosen from 8 that r²SCAN relaxed, by their energies, gaps, built-in fields and odd coordinations. r²SCAN aged it by keeping whichever of 280 local disturbances lowered it, and relaxed its atoms and its period at a fixed area. It is one model of many possible local structures.", "method": "Plane-wave PAW DFT in our DFT code, with waves that fade out about a cutoff of 510 eV and end at 561, the one k-point (¼, ¼, ¼) and 0.01 eV of Gaussian smearing. The meta-GGA r²SCAN and the screened hybrid HSE06 each relaxed all the atoms, at a fixed lattice. The learned potential PET-MAD, which knows no charge, relaxed 46 starts of the bare defect and 48 with the passivant, and proposed their forms. Rough neutral single points, and then the relaxed states' orbitals, suggested which charges could be stable with the Fermi level between about -0.2 and 2.9 eV on HSE06's scale below. No charge past ±4 was tried, nor past ±2 in a cell that differs from the clean one only by an O atom or an added H. r²SCAN relaxed the likeliest forms, and any that were built by rule, with the charge +2, +1 or 0 when bare and +1 or 0 with the passivant. In each charge that the bare defect or the passivated one held, it also relaxed any new form among the lowest two that another learned potential found from those forms and 32 or more distortions. For the bare and the passivated defect that search had two rounds, whose starts and forms are counted together, repeats included. The second had more and other distortions, and handed up to twice as many forms to r²SCAN. HSE06 relaxed the lowest of them, and further starts. Each charge's lowest state was then solved again with a free spin and a search for lower electronic states. A charge counts only if it stays at the defect, and its periodic images are removed by this study's own solution of Komsa and Pasquarello's model for layered dielectrics. The single points are only of the charges that HSE06 holds. So small a cell can't show a shallow level. A layer's band edges are calculated apart, in the same functional on a k-mesh, and lined up by the potential at its inner atoms. They are the bulk material's, and lack a thin layer's confinement, though a monolayer's are those of the lone sheet. A crystal's have r²SCAN's shift from spin–orbit coupling, which nothing else has, and a glass's lie in the tails of its bands. No energy has vibrations or temperature.", "known_errors": "Against 10 measured activation energies of H₂'s reaction with dangling bonds and of the H's loss, with zero-point terms, HSE06 was 0.35 eV off on average (16% of their size). That missed our marks, but beat predicting no change between like cases. The others' mean misses were: HISS 0.36 eV (17%), r²SCAN 0.39 eV (18%). At the Si and Ge of a channel, its barriers counted from H₂ in the gas were on average 0.33 eV too low (21%), and its energies to free an H atom 0.48 eV too high (18%). Some of the measured barriers count from H₂ dissolved in the oxide, which could move that first error by 0.1 eV (6%) either way. Those are all in Si, SiGe, SiC or SiO₂, and no other material's, passivant's or step's energy was checked. r²SCAN's anharmonic X–H stretches were on average 2.6% from 12 measured ones, some of them on free surfaces. That failed our check, as it did no better between like cases than predicting no change. Against 10 measured levels of dangling bonds at Si and SiC under SiO₂, HSE06 was 0.58 eV off on average (28% of the gap). That failed our check, as it did no better between like cases than predicting no change. On Si its +1/0 levels were on average 0.31 eV too low (28%), and its 0/−1 levels 0.13 eV too high (12%). On SiC those of a C adatom over a second-layer C, which may not be the measured centre, were 2.01 eV too high (62%). Against 46 measured levels of main-group defects in bulk crystals, placed in the middle of such stacks' channels, HSE06 gave a value for 43, and was 0.13 eV off on average (7% of the gap). That missed our marks, but beat predicting no change between like cases. Against 24 measured levels of transition metals placed likewise, HSE06 was 0.18 eV off on average (13% of the gap). That passed our check. Against 9 measured levels in insulators, which are less surely assigned, HSE06 gave a value for 7, and was 0.54 eV off on average (8% of the insulator's calculated gap), mostly too low. That missed our marks, but beat predicting no change between like cases. Against 36 measured valence offsets at insulators, HSE06 was 0.73 eV off on average (36% of their size), mostly too low. That missed our marks, but beat predicting no change between like cases. HSE06's isotropic hyperfine couplings were a median of 22% from 9 measured ones. That missed our marks, but beat predicting no change between like cases. This stack's HSE06 barrier for holes from amorphous InGaZnO₄ into amorphous SiO₂, as a mean over its interfaces, is 0.48 eV (30%) under one laboratory's measurement. A 4×4 k-mesh moved r²SCAN's formation energies of seven defects by up to 0.03 eV (about 1%) in a stack on Si that is 12 Å wide, and a Si vacancy's by 0.18 eV (about 5%) in one of 11 Å. The search for forms had one round unless the method says two, and it can miss a lower one, above all in a glass. After one round, a harder search put some charge over 0.1 eV lower in r²SCAN in 18 of 70 random defects, by 0.55 eV on average (19% of those formation energies) and up to 1.3. After two, a third round did so in 8 of 50 others, by 0.47 eV on average (23% of those formation energies) and up to 1.0. A state with fewer than two unpaired electrons had our DFT code's light search for lower electronic states, and its standard one lowered none of 180 such states. In 139 defects, VASP's r²SCAN levels on the same structures differed by 0.02 eV on average (0.8% of the first layer's HSE06 gap). In 73 cases drawn at random, a wider search from another seed found a passivated form over 0.1 eV lower in r²SCAN for 21, by up to 3.44 eV (74% of its binding energy). In 69 cases, VASP's r²SCAN binding energy on the same structures differed by 0.03 eV on average (0.5%).", "notes": ["The lone interstitial: In HSE06's charge −1 it brings the new bonds In23–F246, In24–O212, In29–O98, In30–F246 and Zn59–O77. Charge +2 and +1 is lower in part of the gap, with holes in a new bond between two of the stack's anions beside the F. At the valence edge only the ion is used, since such a glass can trap holes in that way by itself.", "Bare: In HSE06's charge +2 the stack has rebonded well beyond the defect, and an atom over 5 Å away has moved by over 1 Å. Its energy and levels include that rearrangement.", "Bare: No vacancy was annealed. An ionic glass can close up around an ionised one, so charge +2 may reach lower forms, which would raise its levels. In two bulk cells of amorphous IGZO, anneals gained 0.5 to 0.9 eV, though much of that may have been the glass's own ageing.", "Bare: A level within about 1 eV of an edge of amorphous InGaZnO₄ may be that of a carrier which the glass traps by itself, beside the defect.", "With the passivant: Other charges were tried only in r²SCAN, which gave none that HSE06 took up. This cell can't show a shallow level.", "The interstitial F that some binding energies count from isn't at the named place in every charge. In HSE06 its charge −1 lies 4.6 Å into the amorphous InGaZnO₄."], "conventions": "Edges, levels and orbitals count from each functional's own valence edge of amorphous InGaZnO₄, where that layer comes nearest to the bare defect, though a lone interstitial inside that layer counts from the edge at its own place. A built-in field makes that edge vary with depth, which moves any energy that changes the charge. A binding energy is what it takes to remove the passivant, and a reaction energy is negative where passivation gives energy off. An energy at an edge or at mid-gap has the Fermi level there in amorphous InGaZnO₄, and each defect in its lowest held charge. Atoms keep their numbers in the clean stack, added ones follow those, and z runs across the layers. Each near atom is at its periodic image nearest the defect, so a bond may cross the cell's edge. An IAO charge is an atom's charge in our DFT code's intrinsic atomic orbitals.", "band_edges_eV": {"HSE06": {"amorphous InGaZnO₄": {"valence": 0.0, "conduction": 2.62}, "amorphous SiO₂": {"valence": -0.74, "conduction": 6.73}}, "HISS": {"amorphous InGaZnO₄": {"valence": 0.0, "conduction": 3.55}, "amorphous SiO₂": {"valence": -0.88, "conduction": 7.66}}, "TASK": {"amorphous InGaZnO₄": {"valence": 0.0, "conduction": 2.47}, "amorphous SiO₂": {"valence": -0.94, "conduction": 7.56}}, "r²SCAN": {"amorphous InGaZnO₄": {"valence": 0.0, "conduction": 1.51}, "amorphous SiO₂": {"valence": -0.71, "conduction": 5.65}}}, "binding_energy_eV": {"against a free F atom": {"with both in charge +1": {"HSE06": 5.77, "HISS": 6.0, "r²SCAN": 5.97}, "at the valence edge": {"HSE06": 3.32, "HISS": 2.97, "r²SCAN": 4.48}, "at mid-gap": {"HSE06": 4.63, "HISS": 4.74, "r²SCAN": 5.23}, "at the conduction edge": {"HSE06": 5.2, "HISS": 5.13, "r²SCAN": 5.7}}, "against interstitial F, as found at one place 7.0 Å into the amorphous InGaZnO₄": {"at the valence edge, with that as the fluoride ion": {"HSE06": 2.56, "r²SCAN": 2.49}, "at mid-gap, with that as the fluoride ion": {"HSE06": 2.56, "r²SCAN": 2.49}, "at the conduction edge, with that as the fluoride ion": {"HSE06": 1.82, "r²SCAN": 2.2}}}, "reaction_energy_at_mid-gap_eV": {"exchanging atoms with F₂ molecules": {"HSE06": -3.86, "HISS": -4.1, "r²SCAN": -4.38}, "from HF, giving off 1/2 H₂": {"r²SCAN": -1.56}}, "effect on the gap of amorphous InGaZnO₄": {"bare, it has a deep level in the gap; with the passivant, it has the charge +1 across the gap, as a fixed charge or an ionised donor": ["HSE06", "HISS", "r²SCAN"]}, "lowest_held_charges_as_the_Fermi_level_rises_through_that_gap": {"bare": {"HSE06": ["+2", "0"], "HISS": ["+2", "0"], "TASK": ["+2", "0"], "r²SCAN": ["+2", "0"]}, "passivated": {"HSE06": ["+1"], "HISS": ["+1"], "r²SCAN": ["+1"]}}, "charge_transition_levels_eV": {"bare": {"+2/+1, which are never the lowest together in HSE06": {"HSE06": 2.45, "HISS": 3.03, "TASK": 1.49, "r²SCAN": 1.49}, "+2/0": {"HSE06": 2.25, "HISS": 2.86, "TASK": 1.36, "r²SCAN": 1.36}, "+1/0, which are never the lowest together in HSE06": {"HSE06": 2.06, "HISS": 2.68, "TASK": 1.23, "r²SCAN": 1.24}}, "passivated": "No deep level was found."}, "agreement_of_the_functionals": {"spread_of_the_binding_energy_at_mid-gap": "0.60 eV, or 13% of HSE06's binding energy", "all_give_the_reaction_with_the_elements_one_sign": true, "all_give_one_effect_on_the_gap": true}, "bare_at_mid-gap_in_HSE06": [{"charge": "+2", "net_spin_moment_mu_B": 0, "atoms": [{"atom": "Ga8", "bonds_angstrom": {"O85": 1.903, "O69": 1.928, "O188": 1.957, "O88": 1.966, "O238": 2.004}, "iao_charge": 0.99, "iao_charge_in_the_clean_stack": 1.0}, {"atom": "Zn49", "bonds_angstrom": {"O219": 1.94, "O66": 1.957, "O72": 1.983, "O238": 2.176}, "bond_angles_degrees": [80.0, 91.8, 92.7, 106.6, 133.3, 165.4], "iao_charge": 1.51, "iao_charge_in_the_clean_stack": 1.52}, {"atom": "In39", "bonds_angstrom": {"O236": 2.019, "O68": 2.137, "O101": 2.14, "O231": 2.178, "O84": 2.206}, "iao_charge": 1.25, "iao_charge_in_the_clean_stack": 1.23}, {"atom": "In40", "bonds_angstrom": {"O215": 2.043, "O82": 2.145, "O122": 2.163, "O181": 2.221, "O78": 2.32}, "iao_charge": 1.26, "iao_charge_in_the_clean_stack": 1.24}, {"atom": "O214", "bonds_angstrom": {"Ga1": 1.829, "Zn57": 1.909, "Zn52": 1.944}, "bond_angles_degrees": [97.8, 99.2, 119.4], "iao_charge": -1.08, "iao_charge_in_the_clean_stack": -1.04}, {"atom": "Zn54", "bonds_angstrom": {"O209": 1.97, "O189": 2.029, "O236": 2.069, "O228": 2.071}, "bond_angles_degrees": [80.3, 91.8, 92.9, 116.1, 121.3, 156.9], "iao_charge": 1.48, "iao_charge_in_the_clean_stack": 1.49}, {"atom": "O188", "bonds_angstrom": {"Zn46": 1.954, "Ga8": 1.957, "In35": 2.056}, "bond_angles_degrees": [89.1, 117.0, 137.8], "iao_charge": -0.99, "iao_charge_in_the_clean_stack": -1.01}, {"atom": "Zn57", "bonds_angstrom": {"O214": 1.909, "O96": 1.958, "O85": 1.993, "O208": 2.214}, "bond_angles_degrees": [82.5, 84.1, 100.1, 118.2, 135.2, 137.3], "iao_charge": 1.52, "iao_charge_in_the_clean_stack": 1.52}], "distances_across_the_defect_angstrom": {"Ga8–Zn49": 3.63, "Zn49–In39": 4.3, "Ga8–In39": 4.36}, "new_bonds_angstrom": {"Ga8–O88": 1.97, "In40–O78": 2.32, "Zn49–O238": 2.18, "Zn57–O208": 2.21, "Zn59–O131": 2.23}, "broken_bonds_angstrom": {"In40–O214": 2.73, "Zn54–O188": 2.53, "Zn57–O88": 2.89, "Zn57–O238": 3.58, "Zn59–O109": 2.71}, "largest_move_of_a_host_atom_angstrom": {"within 5 Å": 0.79, "beyond": 1.24}, "included_correction_for_periodic_images_eV": 0.08}], "passivated_in_HSE06": [{"charge": "+1", "net_spin_moment_mu_B": 0, "atoms": [{"atom": "F246", "bonds_angstrom": {"Ga8": 2.119, "Zn49": 2.136, "In39": 2.199}, "bond_angles_degrees": [107.9, 121.7, 126.0], "iao_charge": -0.57}], "new_bonds_angstrom": {"Ga8–F246": 2.12, "In39–F246": 2.2, "Zn49–F246": 2.14}, "largest_move_of_a_host_atom_angstrom": {"within 5 Å": 0.37, "beyond": 0.07}, "included_correction_for_periodic_images_eV": 0.04, "near_atoms_angstrom": {"F246": [0.0, 0.0, 0.0], "Ga8": [0.77, -1.6, 1.15], "Zn49": [-2.01, 0.35, 0.63], "In39": [1.32, 1.47, -0.97], "O69": [-0.29, -2.83, 0.22], "O238": [-0.45, -1.08, 2.7], "O231": [0.11, 2.99, 0.08], "O85": [2.02, -0.68, 2.18], "O188": [2.28, -2.23, 0.06], "O72": [-2.77, -1.43, 1.01], "O84": [2.51, 2.03, 0.82], "O236": [2.84, 0.37, -1.79], "O219": [-3.05, 1.33, -0.6], "O66": [-2.1, 1.64, 2.11], "O137": [0.28, -0.63, -3.34], "Zn47": [-0.81, -2.01, -2.69], "Ga18": [-2.09, -2.78, -0.07]}}], "higher_forms_with_the_passivant": {"charge +1": {"HSE06": [{"eV_higher": 0.07, "net_spin_moment_mu_B": 0, "new_bonds_angstrom": {"Ga8–F246": 2.01, "In39–F246": 2.15, "Zn49–O238": 2.22}, "broken_bonds_angstrom": {"Zn57–O238": 2.98}}]}}, "charges_tried_and_not_held_with_the_passivant": {"r²SCAN": {"0": "an electron lay in the stack's own empty states, wholly or in part"}}, "run_times": ["r²SCAN relaxation in our DFT code, 55 runs (244 to 246 atoms): 64 to 1,120 s each on 16 vCPUs (AMD EPYC, Intel Xeon).", "search of the defect's forms with the learned potential PET-MAD, 6 runs (244 to 246 atoms): 205 to 716 s each on 16 vCPUs (AMD EPYC).", "r²SCAN single point with a search for lower states in our DFT code, 9 runs (244 to 246 atoms): 119 to 675 s each on 16 vCPUs (AMD EPYC, Intel Xeon).", "r²SCAN rough single points on the proposed forms in our DFT code, 12 runs (244 to 246 atoms): 42 to 210 s each on 16 vCPUs (AMD EPYC, AMD EPYC 9755, AMD EPYC 9R45, Intel Xeon).", "relaxations with a learned potential, and not DFT, 13 runs (244 to 246 atoms): 7 to 19 s each on one shared H100.", "HSE06 relaxation in our DFT code, 3 runs (245 atoms): 359 to 1,118 s each on 16 vCPUs (AMD EPYC, Intel Xeon).", "HSE06 single point with a search for lower states in our DFT code, 6 runs (244 to 246 atoms): 33 to 57 s each on one H200.", "HSE06 relaxation in our DFT code, 8 runs (244 to 246 atoms): 20 to 57 s each on one H200.", "HISS single point with a search for lower states in our DFT code, 4 runs (244 to 245 atoms): 61 to 76 s each on one H200.", "TASK single point with a search for lower states in our DFT code, 4 runs (244 to 245 atoms): 170 to 280 s each on 16 vCPUs (AMD EPYC).", "r²SCAN single point with a search for lower states in our DFT code (245 atoms): 15 s on one H100.", "HSE06 single point with a search for lower states in our DFT code (245 atoms): 1,451 s on 32 vCPUs (Intel Xeon).", "HISS single point with a search for lower states in our DFT code (245 atoms): 51 s on one H100.", "HSE06 relaxation in our DFT code, 2 runs (246 atoms): 22 to 42 s each on one H100.", "HSE06 single point with a search for lower states in our DFT code (246 atoms): 39 s on one H100."]}